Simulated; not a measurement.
{"formula": "Ca3Ac2Sb3O14", "space_group": "C2/m", "property": "Mössbauer parameters", "of": {"nucleus": "121Sb"}, "method": {"name": "r²SCAN", "program": "dft", "known_error": "In our tests its isomer shifts missed 16 measured ones by 0.5 mm/s on average, and its quadrupole couplings missed 83 measured ones of various elements, three of them Sb's, by 10% in the median."}, "notes": ["The parameters are for atoms at rest. Velocities are for the γ ray of 37.13 keV. The coupling is eQVzz, for the ground level's tabulated quadrupole moment Q of −543 mb (Stone, IAEA, INDC(NDS)-0833, 2021). A site's number counts its element's sites in the structure's order.", "The hyperfine field rests on the calculated magnetic order, leaves out its orbital and dipolar parts, and isn't given as a value. At Sb in Pd₂MnSb it was 15% too large (Phys. Rev. C 13, OSTI 7362589).", "The isomer shift is against InSb, from the density at the nucleus by a straight line that is fitted to the measured shifts of 16 sites. In our tests that line put InSb itself at +0.47 mm/s, and not at zero. How well it ranks similar crystals hasn't been tested.", "Spin–orbit coupling is left out, which can move the gradients at and beside Sb. In our tests it moved some heavy elements' by next to nothing, and Bi's in Bi₂Se₃ by over half.", "The gradients are those of the magnetic state, whose order, uneven filling of the orbitals or slight distortion can give a site a gradient or an asymmetry that the structure's symmetry forbids.", "The remaining notes are on the crystal's structure and ground state.", "Without a U, r²SCAN can turn an insulating oxide or halide with moments into a metal.", "r²SCAN can give a metal moments that are too large, or that the real one lacks, and can choose the wrong order."], "caution": "The crystal's structure or ground state is in some doubt; see the notes after the results.", "values": {"sites": {"Sb1": {"isomer_shift_mm_per_s": 8.06, "quadrupole_coupling_mm_per_s": 5.46, "Vzz_1e21_V_per_m2": -12.4, "asymmetry": 0.14, "Vzz_axis": "towards a neighbouring O", "contact_hyperfine_field_T": null}, "Sb2": {"isomer_shift_mm_per_s": 7.93, "quadrupole_coupling_mm_per_s": 7.65, "Vzz_1e21_V_per_m2": -17.4, "asymmetry": 0.05, "Vzz_axis": "towards a neighbouring O", "contact_hyperfine_field_T": null}}, "mean_isomer_shift_mm_per_s": 7.98}, "structure": {"cell": {"a": 13.115, "b": 7.647, "c": 7.579, "beta": 125.37}, "sites": [["Ca", "2a", 0, 0, 0], ["Ca", "2b", 0, 0.5, 0], ["Ca", "2c", 0, 0, 0.5], ["Ac", "4f", 0.25, 0.25, 0.5], ["Sb", "2d", 0, 0.5, 0.5], ["Sb", "4e", 0.25, 0.25, 0], ["O", "4i", 0.1164, 0, 0.3718], ["O", "4i", 0.195, 0, 0.9033], ["O", "4i", 0.4125, 0, 0.6388], ["O", "8j", 0.1163, 0.3025, 0.6833], ["O", "8j", 0.1333, 0.2607, 0.0794]], "relaxed_in": "r²SCAN", "starting_structure": "a guess, made by putting other elements into another crystal's structure, and relaxing or resizing it with learned potentials"}, "ground_state": {"method": "r²SCAN", "program": "dft", "energy_above_hull_meV_per_atom": 44, "magnetic_order": "ferromagnetic", "kind_of_order_is_decided_in_this_method": false}, "notes_on_the_results": {"notes": ["At Sb1 the calculation gives a contact hyperfine field of −1.0 T, counted as positive along the crystal's net spin moment.", "At Sb2 the calculation gives a contact hyperfine field of −3.6 T, counted as positive along the crystal's net spin moment.", "By Löwdin's projections, Sb1's valence shell holds 0.98 s and 1.75 p electrons, of which the p orbital along the axis of Vzz holds 0.59 electrons, and the two across it 0.58 each on average; Sb2's valence shell holds 0.98 s and 1.76 p electrons, of which the p orbital along the axis of Vzz holds 0.59 electrons, and the two across it 0.58 each on average. These counts move charge from anions to cations, so they compare only between sites with like neighbours, and to about 0.03 electron. In our tests an imbalance of under 0.2 electron followed the gradient poorly. In a few test crystals an s electron was worth about −19 mm/s of shift, and a p electron +1.", "The remaining notes are on the crystal's structure and ground state.", "The magnetic order is undecided, since the lowest states are too close to rank with confidence.", "The ground state's Fermi level lies about 0.3 eV below a gap of about 2.8 eV, with 1 hole between them for every 22 atoms. A functional without exact exchange, or a high symmetry, can spread out a carrier that the real crystal traps."]}, "run_times": {"this_property": ["r²SCAN single point with electric field gradients, 2 runs (22 atoms, spin-polarised): 1.9 min (300 k-points) and 3.8 min (576 k-points) on 16 vCPUs (Intel Xeon).", "r²SCAN single point (22 atoms, 384 k-points, spin-polarised): 3.5 min on 16 vCPUs (Intel Xeon).", "Together these used 2.4 vCPU-hours."]}}